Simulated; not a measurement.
{"capacitor": "A film of wurtzite AlN (0001), 8 cation planes thick, at the polar bulk's lattice, between NiO₂-ended LaNiO₃(001) electrodes", "model": "It's a periodic stack at 0 K, which starts as one domain with abrupt, coherent interfaces, though the search may move their outermost anions. One slab of the electrode joins the film's top to the next image's bottom, which shorts the capacitor. The cell's area is 41.6 Å², each plane has 5 of the film's cations, and the electrodes are strained onto it. Unless a change is named, the film starts stoichiometric, in whole bilayers. Polarisation is counted from the flat, layered form's, so it points to the metal-polar face.", "method": "Plane-wave PAW DFT in VASP 6.6.1 at 520 eV, with 4 irreducible k-points, Gaussian smearing of 0.15 eV and no spin. For each face the learned potential PET-MAD proposed structures, from a basin-hopping search of the registry and the outermost atoms' places, at one orientation of the electrode. Where it found several low ones, they were ranked by three DFT steps each, in a film of 6 cation planes whose middle was held as in the bulk. The whole stack's atoms and its third cell vector were then relaxed in r²SCAN+rVV10, with PET-MAD proposing the steps. Every other method is a single point on that structure. A barrier is the distance from the Fermi level to the film's band edge, extrapolated to its outermost cations along the straight line of the electrostatic potential at its middle's atoms, whose slope is the field. In a polar (001) fluorite that line is fitted with a tail from each face, which falls to 31% a plane, so its field is the one that the middle would have without the faces' distortions. r²SCAN+rVV10's edges are those of a crystal that repeats the film's middle, on a Γ-centred mesh and without spin–orbit coupling. Each other method's edges are those, moved by its difference from r²SCAN+rVV10 in the bulk. r²SCAN+rVV10, PBEsol, LDA and RPBE, whose gaps are too small, are each self-consistent in the whole stack. The values with HSE06's edges keep r²SCAN+rVV10's potential and Fermi level in the stack. The polarisation is the Berry phase of the crystal that repeats the middle, and the displacement field adds the electrons' response to the film's field, by PBEsol's optical permittivity. A layer's offset is null where it lacks a fifth or more of the bulk's anions. A contact is a pair within 1.2 times the sum of its covalent radii, and isn't a bond where anions lie between two metals.", "known_errors": "These ideal interfaces miss our marks against measured ones, which are rough, oxidised and full of defects. Our 52 barriers with HSE06's edges are a mean of 0.6 eV (28%) off, counting three that we couldn't calculate as wholly wrong, and their changes between electrodes 0.47 eV (94%), with 71% of signs right. In GaN the Fermi level always came out too near the valence band, by up to 1.2 eV. In our own tests, HSE06 in the whole stack differed from its edges alone by a mean of 0.15 eV, and by up to 0.7 (25%). An electrode twice as thick moved two stacks' barriers by up to 0.07 eV (3%), and Quantum ESPRESSO matched VASP's PBEsol barriers to a mean of 0.01 eV (under 1%). The barriers' changes on switching also miss our mark. Eight are a mean of 0.7 eV (130%) from measured ones, which is worse than guessing no change. SrRuO₃'s screening length on BaTiO₃ is 2.1 and 3.4 times two measured ones. An electrode twice as thick moved two stacks' changes by 0.05 eV (14 and 10%). Faces of nearly the same energy can have very different barriers, and the search can miss a lower one. Between HfO₂, Hf₀.₅Zr₀.₅O₂ and ZrO₂ on one electrode, beyond the usual shift between those films, 30% of the barriers differed by over 0.25 eV (14% of their mean), and the worst by 2.5 eV, which can reverse the change on switching. So such a difference may come from the face that was found, and not from the film or electrode.", "doubts": ["Some of these results are doubtful; see the notes after them."], "the_film's_bulk": {"lattice": "stress-free", "atoms_in_its_cell": 4, "that_cell's_r²SCAN+rVV10_edges_A": [3.101, 3.101, 4.968], "angles_deg": [90.0, 90.0, 120.0], "gaps_eV": {"r²SCAN+rVV10": 4.93, "PBEsol": 4.22, "LDA": 4.32, "RPBE": 4.34, "TASK": 6.01, "HSE06": 5.67}, "the_polar_phase's_r²SCAN+rVV10_polarisation_across_the_film_uC_per_cm2": 135.2, "its_PBEsol_optical_permittivity": 4.7}, "the_electrodes": {"crystal": "cubic perovskite LaNiO₃", "face": "NiO₂-ended LaNiO₃(001)", "r²SCAN+rVV10_bulk_a_b_c_A": [3.795, 3.795, 3.795], "principal_strains_to_fit_the_film_percent": [0.1, -3.7], "atomic_planes": 7, "atoms_in_its_first_plane": {"O": 6, "Ni": 3}}, "on_switching": {"about": "The downward state is the upward one inverted. Each polarity has its own lowest interfaces, so these include any change in their bonding or registry, which a real electrode may not follow. The effective screening length is ε₀ times the barrier's change over the displacement field's, and is negative where that bonding outweighs the imperfect screening."}, "polarised_upwards": {"outcome": "It stays polar, with 100% of the bulk's polarisation across its middle.", "between_the_outermost_cation_planes_A": 17.43, "barriers_at_the_bottom_and_top_eV": {"HSE06's edges on r²SCAN+rVV10's line-up": {"for_electrons": [3.38, 3.51], "for_holes": [2.3, 2.17]}, "r²SCAN+rVV10": {"for_electrons": [3.28, 3.41], "for_holes": [1.65, 1.52]}, "PBEsol": {"for_electrons": [2.81, 2.97], "for_holes": [1.41, 1.25]}, "LDA": {"for_electrons": [2.95, 3.11], "for_holes": [1.38, 1.21]}, "RPBE": {"for_electrons": [2.86, 3.02], "for_holes": [1.48, 1.33]}, "PBEsol_on_a_finer_k-mesh": {"for_electrons": [2.82, 2.97], "for_holes": [1.41, 1.26]}}, "r²SCAN+rVV10_in_the_middle": {"upward_polarisation_of_its_structure_at_no_field_uC_per_cm2": 135.4, "upward_displacement_field_uC_per_cm2": 135.7, "strain_across_the_film_percent": 0.0}, "r²SCAN+rVV10_cation_planes_from_the_bottom": {"height_A": [0.0, 2.51, 4.99, 7.48, 9.96, 12.44, 14.93, 17.43], "cations'_offset_above_their_layer's_anions_A": [1.99, 0.59, 0.59, 0.59, 0.59, 0.59, 0.59, 0.6], "that_offset_in_the_bulk_A": [0.59, 0.59, 0.59, 0.59, 0.59, 0.59, 0.59, 0.59], "states_at_the_Fermi_level_per_eV_and_cation": [0.0037, 0.00061, 5.9e-05, 9.9e-06, 1.5e-05, 0.00016, 0.0013, 0.0021], "cations'_mean_Bader_charge_e": [2.43, 2.4, 2.4, 2.4, 2.4, 2.4, 2.4, 2.41]}, "r²SCAN+rVV10_interfaces": {"bottom": {"outermost_cations_to_the_electrode's_first_plane_A": 2.9, "that_plane's_buckling_A": 1.44, "outermost_non-metals'_heights_beyond_those_cations_A": {"N": [0.52, 0.56, 2.92, 2.93, 3.02]}, "bonds_between_non-metals": [{"pair": "N–N", "per_nm2": 2.4, "shortest_and_mean_A": [1.11, 1.11]}], "this_face_has_reacted": "The electrode took 3 of the film's N in each cell, against 5 of its cations in a plane.", "anions_that_changed_places": "In each cell, 3 of the electrode's O changed places with the film's N. The distance to the electrode, its buckling and its charge count each where it now lies, and the other values where it came from.", "Bader_charge_of_the_electrode's_nearer_half_e_per_nm2": -0.12, "outermost_non-metals'_mean_Bader_charges_e": {"N": -1.06}, "search": "PET-MAD relaxed 192 structures, and DFT tried 3. In J/m² over the chosen one they had 0.00, 0.00, 0.22 in r²SCAN+rVV10, roughly, and -0.07, 0.00, 0.15 on PET-MAD."}, "top": {"outermost_cations_to_the_electrode's_first_plane_A": 1.94, "that_plane's_buckling_A": 0.75, "outermost_non-metals'_heights_beyond_those_cations_A": {"N": [-0.67, -0.63, -0.62, -0.58, -0.52]}, "contacts_from_the_film_to_the_electrode": [{"pair": "Al–O", "per_nm2": 12.0, "shortest_and_mean_A": [1.81, 1.84]}, {"pair": "Al–Ni", "per_nm2": 14.4, "shortest_and_mean_A": [2.47, 2.62]}], "Bader_charge_of_the_electrode's_nearer_half_e_per_nm2": -7.37, "outermost_non-metals'_mean_Bader_charges_e": {"N": -2.37}, "search": "PET-MAD relaxed 192 structures, and DFT tried 4. In J/m² over the chosen one they had 0.00, 0.09, 0.03, 0.50 in r²SCAN+rVV10, roughly, and 0.00, 0.08, 0.12, 0.31 on PET-MAD."}}, "r²SCAN+rVV10_structure": {"formula": "N40Al40O33Ni12La9", "cell_A": [[0.0, 5.371, 0.0], [-7.752, 2.685, 0.0], [-0.779, -1.217, 34.509]], "only_these_atoms_are_printed": "those from 0.7 Å inside the outermost cations' planes to 3.7 Å outside"}}, "notes_on_the_results": {"doubts": ["In this stack, the bottom electrode's plane 1, counted from the film, rearranged, with atoms 1.7 Å (rms) from its crystal's sites.", "In this stack, the bottom face reacted in the search and isn't abrupt, as the electrode took 3 of the film's N in each cell, against 5 of its cations in a plane."]}, "run_times": ["r²SCAN+rVV10 relaxation of the film's bulk crystal in VASP (4 atoms): 126 s on 32 vCPUs (AMD EPYC).", "r²SCAN+rVV10, PBEsol, LDA, RPBE, TASK band edges of the film's bulk crystal in VASP (4 atoms): 22 s on 32 vCPUs (AMD EPYC).", "HSE06 band edges of the film's bulk crystal in VASP (4 atoms): 49 s on 32 vCPUs (AMD EPYC).", "r²SCAN+rVV10 Berry phases and PBEsol optical permittivity of the film's bulk crystal in VASP (4 atoms): 206 s on 32 vCPUs (Intel Xeon).", "r²SCAN+rVV10 relaxation of an electrode's bulk crystal in VASP (5 atoms): 540 s on 16 vCPUs (AMD EPYC).", "search for an interface's structure with the learned potential PET-MAD, 2 runs (94 atoms): 621 to 725 s each on 32 vCPUs (AMD EPYC).", "first relaxation of a capacitor with the learned potential PET-MAD, 7 runs (114 to 134 atoms): 20 to 40 s each on 8 vCPUs (AMD EPYC, Intel Xeon).", "r²SCAN+rVV10 relaxation of a capacitor in VASP, with steps from PET-MAD, 7 runs (114 to 134 atoms): 1,841 to 3,998 s each on 32 vCPUs (AMD EPYC, Intel Xeon).", "r²SCAN+rVV10 single point of a capacitor in VASP, with Bader charges by critic2 (134 atoms): 1,957 s on 32 vCPUs (AMD EPYC).", "PBEsol, LDA, RPBE single points of a capacitor in VASP (134 atoms): 1,060 s on 32 vCPUs (AMD EPYC).", "PBEsol single point of a capacitor in VASP (134 atoms): 885 s on 32 vCPUs (AMD EPYC).", "r²SCAN+rVV10 single point of a capacitor with spin in VASP (134 atoms): 2,679 s on 32 vCPUs (Intel Xeon).", "r²SCAN+rVV10 single point of a capacitor with spin in VASP, with no result: 11,453 s on 32 vCPUs (AMD EPYC).", "single points of a capacitor in VASP, with no result: 1,031 s on 32 vCPUs (AMD EPYC).", "r²SCAN+rVV10 band edges and Berry phase of a crystal that repeats the film's middle in VASP (4 atoms): 53 s on 32 vCPUs (AMD EPYC)."]}